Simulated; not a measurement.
{"formula": "Mn13Al4Sb2Si2O28", "space_group": "C2/m", "property": "Mössbauer parameters", "of": {"nucleus": "121Sb"}, "method": {"name": "r²SCAN", "program": "dft", "known_error": "In our tests its isomer shifts missed 16 measured ones by 0.5 mm/s on average, and its quadrupole couplings missed 83 measured ones of various elements, three of them Sb's, by 10% in the median."}, "notes": ["Those differ slightly, which adds to the error of any difference between the runs, and can by itself fail a check.", "The parameters are for atoms at rest. Velocities are for the γ ray of 37.13 keV. They are calculated without the U, on the structure and in the magnetic order that r²SCAN+U gave. The coupling is eQVzz, for the ground level's tabulated quadrupole moment Q of −543 mb (Stone, IAEA, INDC(NDS)-0833, 2021).", "The hyperfine field rests on the calculated magnetic order, leaves out its orbital and dipolar parts, and isn't given as a value. At Sb in Pd₂MnSb it was 15% too large (Phys. Rev. C 13, OSTI 7362589).", "The isomer shift is against InSb, from the density at the nucleus by a straight line that is fitted to the measured shifts of 16 sites. In our tests that line put InSb itself at +0.47 mm/s, and not at zero. How well it ranks similar crystals hasn't been tested.", "Spin–orbit coupling is left out, which can move the gradients at and beside Sb. In our tests it moved some heavy elements' by next to nothing, and Bi's in Bi₂Se₃ by over half.", "The gradients are those of the magnetic state, whose order, uneven filling of the orbitals or slight distortion can give a site a gradient or an asymmetry that the structure's symmetry forbids.", "A range runs over a site's atoms, which the magnetic state makes differ.", "The remaining notes are on the crystal's structure and ground state.", "In our tests on oxides of divalent Mn or Ni, the gap in r²SCAN with a U was mostly too narrow, by up to 1.8 eV.", "r²SCAN+U can choose the wrong magnetic order, or give one to a crystal that really has none."], "caution": "The crystal's structure or ground state is in some doubt; see the notes after the results.", "structure": {"cell": {"a": 5.576, "b": 22.897, "c": 9.106, "beta": 100.77}, "sites": [["Mn", "2a", 0, 0, 0], ["Mn", "4g", 0, 0.2873, 0], ["Mn", "4g", 0, 0.4273, 0], ["Mn", "8j", 0.2166, 0.1455, 0.6435], ["Mn", "8j", 0.2229, 0.4297, 0.6515], ["Al", "8j", 0.2366, 0.2849, 0.6814], ["Sb", "4g", 0, 0.1411, 0], ["Si", "4i", 0.2361, 0, 0.6894], ["O", "4i", 0.0589, 0, 0.3522], ["O", "4i", 0.3129, 0, 0.8717], ["O", "8j", 0.0826, 0.2748, 0.3533], ["O", "8j", 0.1537, 0.4413, 0.3791], ["O", "8j", 0.1692, 0.1516, 0.3997], ["O", "8j", 0.1883, 0.2072, 0.1184], ["O", "8j", 0.1936, 0.0778, 0.1151], ["O", "8j", 0.2381, 0.3547, 0.1206]], "relaxed_in": "r²SCAN+U (U = 1.7 eV on Mn)", "starting_structure": "a calculated one from the Materials Project"}, "values": {"sites": {"Sb": {"isomer_shift_mm_per_s": 7.5, "quadrupole_coupling_mm_per_s": 2.55, "Vzz_1e21_V_per_m2": -5.81, "asymmetry": {"from": 0.51, "to": 0.53}, "Vzz_axis": "towards a neighbouring O", "contact_hyperfine_field_T": null}}}, "ground_state": {"method": "r²SCAN+U", "program": "dft", "energy_above_hull_meV_per_atom": 0, "magnetic_order": "ferrimagnetic", "kind_of_order_is_decided_in_this_method": false}, "notes_on_the_results": {"notes": ["At Sb the calculation gives a contact hyperfine field of −0.6 to +11.0 T, counted as positive along the crystal's net spin moment.", "By Löwdin's projections, Sb's valence shell holds 1.02 s and 1.80 p electrons, of which the p orbital along the axis of Vzz holds 0.61 electrons, and the two across it 0.60 each on average. These counts move charge from anions to cations, so they compare only between sites with like neighbours, and to about 0.03 electron. In our tests an imbalance of under 0.2 electron followed the gradient poorly. In a few test crystals an s electron was worth about −19 mm/s of shift, and a p electron +1.", "The remaining notes are on the crystal's structure and ground state.", "The magnetic order is undecided, since most of the net moment is that of Mn spins, alone or in chains or layers, on which the other spins' couplings largely cancel, and no order was obtained that differs only in that these alternate."]}, "run_times": {"this_property": ["r²SCAN single point (49 atoms, 20 k-points, spin-polarised): 60 s on 4 vCPUs (Intel Xeon 6975P-C).", "r²SCAN single point (49 atoms, 80 k-points, spin-polarised): 99 s on 16 vCPUs (AMD EPYC).", "r²SCAN single point with electric field gradients (49 atoms, 80 k-points, spin-polarised): 5.2 min on 16 vCPUs (AMD EPYC).", "r²SCAN single point (49 atoms, 80 k-points, spin-polarised): 5.7 min on 16 vCPUs (AMD EPYC).", "Together these used 3.4 vCPU-hours."]}}